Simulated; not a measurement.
{"formula": "SrCu3Si", "space_group": "Imma", "property": "orbital make-up of the electronic states", "method": {"name": "r²SCAN, with Löwdin's projections of the states", "program": "our DFT code", "known_error": "In our tests on 61 crystals, our DFT code and VASP agreed within 0.05 eV on a centre and 1 point on a share nine times in ten, but another choice of orbitals often changes a share by 10 to 60% of itself, and typically moves a centre by 0.1 eV, or by 0.3 for an early metal's d and 0.7 for a metal's p."}, "notes": ["Our DFT code projects the states on free atoms' orbitals, made orthogonal by Löwdin's method, and our own script averages over energy, so counts and shares are approximate.", "A shell's centre is the mean energy of the middle 80% of its filled states, over all its element's atoms, and its marks are the means around their 10% and 90% points. Its count includes its share of the bonds, so a formally empty shell has one too.", "Energies are from the Fermi level, and states are counted down to −12 eV, or −17 for Si 3p. A shell may have gaps between its marks, so its centre is a mean and needn't be a level. Weight in a distant band can pull a mark far out, and the centre too.", "Densities of states are of both spins, and are converged to about 5%, except beside narrow peaks and in dips. Those at the Fermi level are averaged over about 0.1 eV, so beside a steep edge they take in its tail.", "The rest of the states lies in shells that aren't named, such as most elements' outer s, or in no orbital, as between the atoms. Most metals' empty p shells aren't projected on, so their neighbours' counts and shares take in part of that weight.", "The empty d shell of Sr is projected on for the shares, and not for the counts.", "The d shell of Sr is wide enough to take in part of the neighbours' states, so its weight at the Fermi level can be too high."], "values": {"filled_shells": {"Cu 3d": {"electrons_per_atom": 9.8, "centre_eV": -3.43, "lower_mark_eV": -4.5, "upper_mark_eV": -2.5}, "Si 3p": {"electrons_per_atom": 3.8, "centre_eV": -3.35, "lower_mark_eV": -6.1, "upper_mark_eV": -0.8}}, "states_at_the_fermi_level_per_eV_per_atom": 0.32, "mean_states_per_eV_per_atom_in_ranges_from_the_fermi_level": {"−1.5 to 0 eV": 0.38, "−0.3 to 0 eV": 0.32, "0 to 0.3 eV": 0.36, "0 to 1.5 eV": 0.36}, "shares_at_the_fermi_level_percent": {"Sr 4d": 28, "Si 3p": 20, "Cu 3d": 15, "the rest": 37}, "states_at_the_fermi_level_per_eV_per_atom_of_its_element": {"Sr 4d": 0.45, "Cu 3d": 0.08, "Si 3p": 0.32}}, "structure": {"cell": {"a": 5.437, "b": 8.929, "c": 7.421}, "sites": [["Sr", "4e", 0, 0.25, 0.4258], ["Cu", "4e", 0, 0.25, 0.8816], ["Cu", "8g", 0.25, 0.5494, 0.25], ["Si", "4a", 0, 0, 0]], "relaxed_in": "r²SCAN", "starting_structure": "a calculated one from the Alexandria database"}, "ground_state": {"method": "r²SCAN", "program": "our DFT code", "energy_above_hull_meV_per_atom": 63, "magnetic_order": "none"}, "notes_on_the_results": {"notes": ["Within 1.5 eV of the Fermi level the density of states, per eV and atom and averaged over about 0.1 eV, is highest (0.52) at −1.10 eV. Within 1.5 eV of the Fermi level it is lowest (0.26) at −0.55 eV."]}, "run_times": {"this_property": ["Our DFT code, r²SCAN single point with density of states, 2 runs (10 atoms, 8×8×8 k-mesh, 14×14×14 k-mesh for the density of states): 32 to 39 s each on 16 vCPUs (AMD EPYC).", "Of these, the runs added for the analysis of the shells (methods run: r²SCAN) used 8.5 vCPU-minutes.", "Of these, the runs added for the analysis of the Fermi level (methods run: r²SCAN) used 10 vCPU-minutes.", "A calculation may also rest on runs that weren't added for it."]}}